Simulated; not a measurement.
{"formula": "Rb2V3O8", "space_group": "P4bm", "property": "Bader charges", "method": {"name": "r²SCAN+U (U = 1 eV on V), with Bader's analysis of the density", "program": "our DFT code", "known_error": "In our tests on over 100 crystals, our DFT code's and VASP's mean charges of an element differed by 0.01 e in the median, and by about 0.3 e at most, in perchlorates, where our DFT code's match a calculation with all the electrons."}, "notes": ["Sites are numbered by element in the order of the structure's list, and are given only where an element's atoms differ by 0.05 e or more.", "A Bader charge is not an oxidation state: in a salt it's usually smaller, and in an alloy it also counts how the atoms share the space.", "Our own script averages the atoms' charges, and gives any maximum of the density on a bond between two like atoms of a non-metal or metalloid to those atoms.", "The remaining notes are on the crystal's structure and ground state.", "r²SCAN+U can choose the wrong magnetic order, or give one to a crystal that really has none.", "A U can give moments to a compound with one d electron that really has none, as it does the metal SrVO₃, and VO₂, whose ions really pair."], "caution": "The crystal's structure or ground state is in some doubt; see the notes after the results.", "values": {"mean_charges_e": {"Rb": 0.9, "V": 2.22, "O": -1.06}, "charges_of_unlike_sites_e": {"V1": 2.15, "V2": 2.26, "O1": -0.89, "O2": -1.16, "O3": -0.99, "O4": -1.11}, "mean_basin_volumes_Å3": {"Rb": 26.7, "V": 7.9, "O": 18.1}}, "structure": {"cell": {"a": 8.898, "c": 5.614}, "sites": [["Rb", "4c", 0.1698, 0.6698, 0], ["V", "2a", 0, 0, 0.4695], ["V", "4c", 0.3664, 0.8664, 0.4749], ["O", "2a", 0, 0, 0.7546], ["O", "2b", 0.5, 0, 0.3594], ["O", "4c", 0.3703, 0.8703, 0.7655], ["O", "8d", 0.085, 0.1929, 0.3672]], "relaxed_in": "r²SCAN+U (U = 1 eV on V)", "starting_structure": "a calculated one from the Materials Project"}, "ground_state": {"method": "r²SCAN+U", "program": "our DFT code", "energy_above_hull_meV_per_atom": 0, "magnetic_order": "ferromagnetic", "kind_of_order_is_decided_in_this_method": false}, "notes_on_the_results": {"notes": ["The remaining notes are on the crystal's structure and ground state.", "The magnetic order is undecided, since the lowest states are too close to rank with confidence."]}, "run_times": {"this_property": ["Our DFT code, r²SCAN+U single point with Bader charges (26 atoms, 128 k-points, spin-polarised): 66 s on 16 vCPUs (AMD EPYC)."]}}